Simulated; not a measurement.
{"formula": "Ca(NH3)2Cl2", "space_group": "Imma", "property": "electric field gradients and quadrupole couplings", "method": {"name": "r²SCAN+rVV10", "program": "dft", "known_error": "In our tests on 74 crystals, 83 quadrupole couplings of various elements lay typically 10% from the measured ones, and within 25% four times in five, though small ones can be far off."}, "notes": ["The gradients are for atoms at rest. Vzz is the tensor's principal value of largest size. A coupling is the size of eQVzz/h, for the isotope's tabulated quadrupole moment Q (Stone, IAEA, INDC(NDS)-0833, 2021). A site's number counts its element's sites in the structure's order.", "Our tests had no ²H, and no ¹⁴N in a molecule. Where water or a CH₃, NH₃ or NH₄ group turns, a measured coupling is an average, and can be far smaller.", "The remaining notes are on the crystal's structure and ground state.", "The gap in r²SCAN+rVV10 is typically 20 to 30% too narrow, by our tests."], "structure": {"cell": {"a": 7.99, "b": 8.587, "c": 8.306}, "sites": [["Ca", "4e", 0, 0.25, 0.2411], ["N", "8h", 0, 0.0371, 0.7674], ["H", "8h", 0, 0.0889, 0.6572], ["H", "16j", 0.101, 0.0817, 0.8266], ["Cl", "8i", 0.24, 0.25, 0.4747]], "relaxed_in": "r²SCAN+rVV10", "starting_structure": "a guess, made by putting other elements into another crystal's structure, and relaxing or resizing it with learned potentials"}, "values": {"sites": {"Ca": {"Vzz_1e21_V_per_m2": -3.61, "asymmetry": 0.25, "isotope": "43Ca", "quadrupole_coupling_size_MHz": 3.56, "highest_NQR_line_MHz": 0.758}, "N": {"Vzz_1e21_V_per_m2": -7.06, "asymmetry": 0.0, "isotope": "14N", "quadrupole_coupling_size_MHz": 3.49, "highest_NQR_line_MHz": 2.62}, "H1": {"Vzz_1e21_V_per_m2": 3.58, "asymmetry": 0.08, "isotope": "2H", "quadrupole_coupling_size_MHz": 0.247, "highest_NQR_line_MHz": 0.191}, "H2": {"Vzz_1e21_V_per_m2": 3.49, "asymmetry": 0.1, "isotope": "2H", "quadrupole_coupling_size_MHz": 0.241, "highest_NQR_line_MHz": 0.187}, "Cl": {"Vzz_1e21_V_per_m2": -2.18, "asymmetry": 0.32, "Vzz_axis": "along b", "isotope": "35Cl", "quadrupole_coupling_size_MHz": 4.3, "highest_NQR_line_MHz": 2.19}}}, "ground_state": {"method": "r²SCAN+rVV10", "program": "dft", "energy_above_hull_meV_per_atom": 0, "magnetic_order": "none"}, "notes_on_the_results": {"notes": ["By Löwdin's projections, Cl's p orbital along the axis of Vzz holds 1.90 electrons, and the two across it 1.85 each on average. These counts move charge from anions to cations, so they compare only between sites with like neighbours, and to about 0.03 electron. In our tests an imbalance of under 0.2 electron followed the gradient poorly."]}, "run_times": {"this_property": ["r²SCAN+rVV10 single point with electric field gradients (22 atoms, 192 k-points): 9 s on 16 vCPUs (Intel Xeon).", "r²SCAN+rVV10 single point (22 atoms, 192 k-points): 9 s on 16 vCPUs (Intel Xeon).", "Together these used 4.8 vCPU-minutes."]}}